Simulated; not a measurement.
{"formula": "Y2CrN4", "space_group": "P2_1/m", "property": "Seebeck coefficient against doping and temperature", "of": {"carriers": "holes"}, "method": {"name": "Boltzmann equation at a constant relaxation time, on HSE06's bands with spin–orbit coupling, as our own script fitted them to its levels and r²SCAN's", "program": "The DFT code and BoltzTraP2 26.3.1", "known_error": "In our only tests with gaps over 1 eV in r²SCAN, on three oxides and TiCoSb, whose gaps reach 2.2 eV, it fell short of all 14 measured coefficients, typically by a third."}, "notes": ["BoltzTraP2 interpolated the bands from 379 k-points that symmetry leaves distinct, and misses further points near the edges by about 1 meV.", "Each mass is that of one parabolic band with as many holes and the same conductivity or Seebeck coefficient.", "The values without an axis are for grains of all orientations side by side. In so low a symmetry the axes are the conductivity's principal ones, which are found anew at each doping and temperature.", "While one sign of carrier conducts, the coefficient depends on how the relaxation time changes with energy, and not on its length. The second set of values has scattering in proportion to the density of states, which in doped crystals missed measurements by more, nearly always falling short, and sometimes had the wrong sign.", "The highest power factor is sought among the dopings of 10¹⁷ to 10²¹ per cm³ that give the coefficient the carriers' own sign, and leave the Fermi level within 0.5 eV of the gap.", "Doping only moves the Fermi level in the static crystal's bands, which is crude at 10²¹ per cm³. Phonon drag and polarons are left out, and whether the crystal can be so doped or so heated isn't calculated.", "The remaining notes are on the crystal's structure and ground state.", "The gap in r²SCAN is typically 20 to 30% too narrow, by our tests."], "values": {"net_doping_per_cm3": [1e+18, 1e+19, 1e+20, 1e+21], "seebeck_coefficient_microvolt_per_K": {"300 K": [611, 413, 219, 61], "600 K": [684, 486, 288, 100], "900 K": [718, 520, 321, 124]}, "seebeck_coefficient_with_scattering_by_density_of_states_microvolt_per_K": {"300 K": [577, 379, 188, 47], "600 K": [653, 455, 259, 83], "900 K": [692, 494, 296, 104]}, "seebeck_coefficient_by_axis_microvolt_per_K": {"best conducting": {"300 K": [610, 412, 218, 63], "600 K": [685, 486, 289, 102], "900 K": [719, 521, 323, 126]}, "second": {"300 K": [611, 413, 220, 63], "600 K": [687, 489, 292, 101], "900 K": [721, 522, 324, 126]}, "third": {"300 K": [616, 419, 224, 48], "600 K": [676, 478, 279, 84], "900 K": [706, 507, 309, 110]}}, "conductivity_over_relaxation_time_1e18_per_ohm_m_s": {"300 K": [0.02, 0.2, 2.0, 19], "600 K": [0.019, 0.19, 1.9, 17], "900 K": [0.017, 0.17, 1.7, 15]}, "conductivity_over_relaxation_time_by_axis_1e18_per_ohm_m_s": {"best conducting": {"300 K": [0.043, 0.43, 4.3, 40], "600 K": [0.041, 0.41, 4.1, 38], "900 K": [0.038, 0.38, 3.7, 34]}, "second": {"300 K": [0.0095, 0.095, 0.95, 9.4], "600 K": [0.0092, 0.092, 0.92, 8.7], "900 K": [0.0085, 0.085, 0.85, 7.7]}, "third": {"300 K": [0.0066, 0.066, 0.67, 6.1], "600 K": [0.0063, 0.063, 0.63, 5.3], "900 K": [0.0055, 0.055, 0.54, 4.5]}}, "fermi_level_below_the_valence_band_top_eV": {"300 K": [-0.12, -0.06, 0.01, 0.14], "600 K": [-0.29, -0.17, -0.05, 0.13], "900 K": [-0.48, -0.31, -0.12, 0.11]}, "conductivity_mass_in_electron_masses": {"300 K": [1.4, 1.4, 1.4, 1.5], "600 K": [1.5, 1.5, 1.5, 1.6], "900 K": [1.6, 1.6, 1.6, 1.8]}, "seebeck_mass_in_electron_masses": {"300 K": [2.5, 2.5, 2.4, 2.1], "600 K": [2.2, 2.2, 2.2, 1.8], "900 K": [1.9, 1.9, 1.9, 1.6]}, "highest_power_factor_over_relaxation_time_1e10_W_per_m_K2_s": {"300 K": 11, "600 K": 22, "900 K": 28}, "doping_at_that_power_factor_per_cm3": {"300 K": 3e+20, "600 K": 4e+20, "900 K": 5e+20}, "seebeck_coefficient_at_that_power_factor_microvolt_per_K": {"300 K": 147, "600 K": 167, "900 K": 180}, "gap_of_these_bands_eV": 2.21}, "structure": {"cell": {"a": 5.474, "b": 5.429, "c": 6.606, "beta": 108.14}, "sites": [["Y", "2e", 0.2003, 0.25, 0.0369], ["Y", "2e", 0.273, 0.25, 0.5641], ["Cr", "2e", 0.7557, 0.25, 0.1989], ["N", "2e", 0.5513, 0.25, 0.3521], ["N", "2e", 0.586, 0.25, 0.936], ["N", "4f", 0.0323, 0.5055, 0.7427]], "relaxed_in": "r²SCAN", "starting_structure": "a calculated one from the Alexandria database"}, "ground_state": {"method": "r²SCAN", "program": "dft", "energy_above_hull_meV_per_atom": 75, "magnetic_order": "none"}, "notes_on_the_results": {"notes": ["The bands are r²SCAN's, corrected by a fit to HSE06's own levels at 40 k-points. Near the edges the fit misses a point that is left out of it by about 4 meV, on average.", "The bands have a gap of 2.21 eV, against a gap of 1.45 eV in r²SCAN with spin–orbit coupling.", "Within 0.3 eV of their top, the valence bands have maxima at the zone-boundary point k = (0.5, 0, 0) (one valley). Here k is in the reciprocal axes of the conventional cell. Valleys with a barrier of under 15 meV between them count as one."]}, "run_times": {"this_property": ["r²SCAN+SOC single point with band energies, 6 runs (14 atoms, 60 k-points): from 9 s (bands at 10 k-points) to 24 s (bands at 87 k-points) on 16 vCPUs (AMD EPYC), summing to 1.8 min.", "Gaussian-process model of a hybrid's correction to the bands, 3 runs: 2 to 3 s each on 4 vCPUs (AMD EPYC), summing to 7 s.", "HSE06+SOC single point with band energies, 2 runs (14 atoms, 3×3×3 k-mesh, light settings): 68 s (bands at 12 k-points) and 90 s (bands at 18 k-points) on 16 vCPUs (AMD EPYC).", "BoltzTraP2, band interpolation and Boltzmann transport (14 atoms, 10 bands, 379 irreducible k-points): 8 s on 4 vCPUs (AMD EPYC).", "BoltzTraP2, band interpolation and search for valleys (14 atoms, 10 bands, 379 irreducible k-points): 4 s on 4 vCPUs (AMD EPYC).", "Together these used 72 vCPU-minutes."]}}